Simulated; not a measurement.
{"material": "amorphous ZrSiO₄", "defect": "interstitial Cl", "method": "These results are calculated by density functional theory, in the hybrid HSE06 unless a key names another functional. The film is modelled by 6 periodic cells, with no surface, which were chosen from 8 for a low energy, a wide gap and few dangling bonds. First the learned potential PET-MAD-S 1.6 quenched them from the melt at about 70 K/ps, with springs to keep hot anions from pairing. r²SCAN then aged each by keeping whichever of over 100 local disturbances lowered it, and r²SCAN+rVV10 relaxed it to zero stress. Plain r²SCAN then relaxed its atoms once more. Each site is a random hollow of a cell. The film only relaxes about the defect, and isn't melted or annealed with it, so an impurity that was there during growth may be bonded otherwise. The search can move the defect by a bond or more, and to another place at each charge. Our plane-wave PAW DFT code relaxed each charge at fixed volume and spin, first in r²SCAN (500 eV) from distorted starts and from the neighbouring charges' structures, and then in HSE06 (450 eV) from the best of those, at Γ. Spin–orbit coupling and zero-point motion are left out. Charged cells have Kumagai and Oba's correction, and vertical levels that of Gake et al., both in our own code, with the film's dielectric constants from perturbation theory in r²SCAN, at Γ in one to three of its cells.", "known_error": "In our tests, mostly on vacancies, H and main-group guests in oxides and nitrides, a site's thermodynamic level in HSE06 moved by 0.05 eV in VASP at the same structures (root mean square), by 0.2 in a cell four times as large, and by 0.2 with 60% more starts, which moved a mean of six sites by 0.1. Most hardly moved, and a few by 1 eV or more. Those starts moved HSE06's vertical levels by 0.4 eV, and formation energies in both HSE06 and r²SCAN by 0.2, apart from two sites in Si₃N₄. Where we compared them, HSE06's gaps of such cells lay from about 1.5 eV under measured ones (SiO₂ and AlN) to about 1 over (Nb₂O₅), so whether a level near an edge is in a real film's gap isn't settled.", "check_against_measurements": "In HSE06, eleven vertical levels in amorphous oxides were 0.9 eV from measured absorption, photoemission and detrapping energies (root mean square), which misses our bar of 0.6, though an absorption also has the attraction that these leave out. The error in a change was 1.2 eV, against 2.1 for predicting none. HSE06's thermodynamic levels in two silicate glasses failed against redox potentials in melts: under 80% of pairs were in order, and changes were worse than predicting none. A melt compensates each charge and these cells don't, and the errors follow the defect's charge, by about 1 eV for each unit.", "definitions": "A level is the Fermi level at which two relaxed charges are equal in energy, whatever barrier lies between them. A vertical level keeps the atoms of its first charge, and has no attraction between electron and hole. Each method's edges are its own highest filled and lowest empty levels of the same cell with nothing added. They can be tail states, and they and the film's own traps can lie on the miscoordinated atoms that a fast quench leaves. U is the level at which a charge gains an electron less that at which it loses one. It is given only at sites where every carrier is on or beside the defect, so its mean needn't be the difference of the mean levels. A carrier counts as spread if under about half of it lies in a sphere of 15 atoms' volume. So small a cell can't hold a shallow, hydrogen-like state. A state with no unpaired electron is spin-restricted. Each method has its own state of each charge, which is the lowest that it found, except that one with a spread carrier has to be 0.7 eV lower to count, and one with a carrier trapped elsewhere 0.5 eV. Charges that weren't tried can be lower, as the film itself can trap further carriers. A bond is any contact within 0.45 Å of the covalent radii's sum that no third atom bridges at over 80°. Formation energies have the Fermi level at the method's own valence edge, and exchange atoms with Cl₂ molecules. They leave out what the glass itself gained, where undoing the defect shows a gain.", "charges_tried": ["+1", "0", "−1"], "sites": 6, "levels": [{"charges": "+1/0", "above_valence_edge_in_hse06_ev": {"mean": 2.38, "standard_deviation": 0.25, "sites": 6}, "below_conduction_edge_in_hse06_ev": {"mean": 3.18, "standard_deviation": 0.33, "sites": 6}, "above_valence_edge_by_site_in_hse06_ev": [2.19, 2.62, 2.37, 2.49, 2.62, 2.01], "above_valence_edge_in_r2scan_ev": {"mean": 1.4, "standard_deviation": 0.23, "sites": 6}}, {"charges": "0/−1", "above_valence_edge_in_hse06_ev": {"mean": 1.57, "standard_deviation": 0.29, "sites": 6}, "below_conduction_edge_in_hse06_ev": {"mean": 4.0, "standard_deviation": 0.27, "sites": 6}, "above_valence_edge_by_site_in_hse06_ev": [1.5, 1.13, 1.44, 1.56, 1.99, 1.78], "above_valence_edge_in_r2scan_ev": {"mean": 0.75, "standard_deviation": 0.27, "sites": 6}}, {"charges": "+1/−1", "above_valence_edge_in_hse06_ev": {"mean": 1.98, "standard_deviation": 0.17, "sites": 6}, "below_conduction_edge_in_hse06_ev": {"mean": 3.59, "standard_deviation": 0.22, "sites": 6}, "above_valence_edge_by_site_in_hse06_ev": [1.85, 1.88, 1.91, 2.03, 2.31, 1.89], "above_valence_edge_in_r2scan_ev": {"mean": 1.07, "standard_deviation": 0.17, "sites": 6}}], "vertical_levels": [{"from_charge": "+1", "to_charge": "0", "above_valence_edge_in_hse06_ev": {"mean": 5.53, "standard_deviation": 0.1, "sites": 3}, "below_conduction_edge_in_hse06_ev": {"mean": 0.12, "standard_deviation": 0.13, "sites": 3}, "above_valence_edge_by_site_in_hse06_ev": [5.57, null, 5.6, null, null, 5.41], "notes_on_hse06": ["At 3 of the 6 sites there is no value, as a carrier lay away from the defect, the orbital nearest the gap wasn't the defect's, the changed state wasn't found on it, or a calculation failed. The mean leaves such sites out."]}, {"from_charge": "0", "to_charge": "+1", "above_valence_edge_in_hse06_ev": {"mean": -0.44, "standard_deviation": 0.15, "sites": 3}, "below_conduction_edge_in_hse06_ev": {"mean": 6.08, "standard_deviation": 0.18, "sites": 3}, "above_valence_edge_by_site_in_hse06_ev": [null, null, -0.34, null, -0.39, -0.61], "notes_on_hse06": ["At 3 of the 6 sites there is no value, as a carrier lay away from the defect, the orbital nearest the gap wasn't the defect's, the changed state wasn't found on it, or a calculation failed. The mean leaves such sites out.", "At 3 of the 6 sites it lies within the valence band."]}, {"from_charge": "0", "to_charge": "−1", "above_valence_edge_in_hse06_ev": {"mean": 3.73, "standard_deviation": 0.39, "sites": 6}, "below_conduction_edge_in_hse06_ev": {"mean": 1.84, "standard_deviation": 0.35, "sites": 6}, "above_valence_edge_by_site_in_hse06_ev": [3.73, 3.24, 3.51, 3.58, 4.37, 3.96]}, {"from_charge": "−1", "to_charge": "0", "above_valence_edge_in_hse06_ev": {"mean": 0.16, "standard_deviation": 0.17, "sites": 3}, "below_conduction_edge_in_hse06_ev": {"mean": 5.48, "standard_deviation": 0.14, "sites": 3}, "above_valence_edge_by_site_in_hse06_ev": [null, null, -0.02, null, 0.22, 0.3], "notes_on_hse06": ["At 3 of the 6 sites there is no value, as a carrier lay away from the defect, the orbital nearest the gap wasn't the defect's, the changed state wasn't found on it, or a calculation failed. The mean leaves such sites out.", "At 1 of the 6 sites it lies within the valence band."]}], "u_by_charge_in_hse06_ev": {"0": {"mean": -0.82, "standard_deviation": 0.42, "sites": 6}}, "states_in_hse06": [{"charge": "+1", "sites_by_where_its_carriers_lie": {"on or beside the defect": 6}, "sites_where_it_is_the_lowest_of_the_charges_tried_somewhere_in_the_gap": 6, "sites_by_unpaired_electrons": {"0": 6}, "sites_with_a_new_bond_between_anions": {"Cl–O": 6}, "bonds_of_the_added_Cl": {"O": {"mean_number": 1.0, "mean_length_angstrom": 1.67}}, "formation_energy_in_hse06_ev": {"mean": -1.29, "standard_deviation": 0.34, "sites": 6}, "formation_energy_in_r2scan_ev": {"mean": -0.67, "standard_deviation": 0.31, "sites": 6}}, {"charge": "0", "sites_by_where_its_carriers_lie": {"on or beside the defect": 6}, "sites_where_it_is_the_lowest_of_the_charges_tried_somewhere_in_the_gap": 0, "sites_by_unpaired_electrons": {"1": 6}, "sites_by_element_with_most_spin": {"Cl": 4, "O": 2}, "spin_on_the_added_Cl_where_the_state_has_unpaired_electrons": {"mean": 0.51, "standard_deviation": 0.13, "sites": 6}, "bonds_of_the_added_Cl": {"Zr": {"mean_number": 0.8, "mean_length_angstrom": 2.56}}, "formation_energy_in_hse06_ev": {"mean": 1.1, "standard_deviation": 0.25, "sites": 6}, "formation_energy_in_r2scan_ev": {"mean": 0.72, "standard_deviation": 0.24, "sites": 6}}, {"charge": "−1", "sites_where_it_is_the_lowest_of_the_charges_tried_somewhere_in_the_gap": 6, "sites_by_unpaired_electrons": {"0": 6}, "bonds_of_the_added_Cl": {"Zr": {"mean_number": 1.2, "mean_length_angstrom": 2.62}, "Si": {"mean_number": 0.2, "mean_length_angstrom": 2.01}}, "formation_energy_in_hse06_ev": {"mean": 2.66, "standard_deviation": 0.33, "sites": 6}, "formation_energy_in_r2scan_ev": {"mean": 1.48, "standard_deviation": 0.28, "sites": 6}}], "film": {"cells": 6, "atoms_in_a_cell": {"O": 72, "Si": 18, "Zr": 18}, "atoms_of_all_its_cells_by_number_of_bonds_in_r2scan": {"O": {"2": 202, "3": 216, "4": 14}, "Si": {"4": 105, "5": 3}, "Zr": {"5": 14, "6": 57, "7": 35, "8": 2}}, "density_in_r2scan_rvv10_g_per_cm3": 3.78, "static_dielectric_constant_in_r2scan": 10.42, "electronic_dielectric_constant_in_r2scan": 3.32, "gap_in_hse06_ev": 5.57, "gap_in_r2scan_ev": 4.33, "cells_found_to_trap_one_hole_stably_with_nothing_added_in_hse06": "6 of 6", "level_of_that_hole_above_valence_edge_in_hse06_ev": {"mean": 0.85, "standard_deviation": 0.1, "sites": 6}, "cells_found_to_trap_one_electron_stably_with_nothing_added_in_hse06": "6 of 6", "level_of_that_electron_above_valence_edge_in_hse06_ev": {"mean": 5.01, "standard_deviation": 0.16, "sites": 6}}, "run_times": ["a batch of r²SCAN relaxations in our DFT code, 111 runs (108 to 109 atoms): 12 to 829 s each on 16 vCPUs (AMD EPYC, Intel Xeon).", "a batch of HSE06 relaxations in our DFT code, 35 runs (2 to 109 atoms): 10 to 369 s each on 16 vCPUs (AMD EPYC, Intel Xeon).", "a batch of HSE06 single points in our DFT code, 6 runs (109 atoms): 171 to 1,506 s each on 16 vCPUs (AMD EPYC)."]}